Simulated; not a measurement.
{"formula": "Cs3MgMn2Cl9", "space_group": "R3m", "property": "Bader charges", "method": {"name": "r²SCAN+U+rVV10 (U = 1.7 eV on Mn), with Bader's analysis of the density", "program": "our DFT code", "known_error": "In our tests on over 100 crystals, our DFT code's and VASP's mean charges of an element differed by 0.01 e in the median, and by about 0.3 e at most, in perchlorates, where our DFT code's match a calculation with all the electrons."}, "notes": ["Sites are numbered by element in the order of the structure's list, and are given only where an element's atoms differ by 0.05 e or more.", "A Bader charge is not an oxidation state: in a salt it's usually smaller, and in an alloy it also counts how the atoms share the space.", "Our own script averages the atoms' charges, and gives any maximum of the density on a bond between two like atoms of a non-metal or metalloid to those atoms.", "The remaining notes are on the crystal's structure and ground state.", "In our tests on five chlorides and bromides, the gap in r²SCAN with a U was up to 1.5 eV too narrow.", "r²SCAN+U+rVV10 can choose the wrong magnetic order, or give one to a crystal that really has none."], "structure": {"cell": {"a": 7.218, "c": 27.1}, "sites": [["Cs", "3a", 0, 0, 0], ["Cs", "3a", 0, 0, 0.2197], ["Cs", "3a", 0, 0, 0.4387], ["Mg", "3a", 0, 0, 0.6043], ["Mn", "3a", 0, 0, 0.7201], ["Mn", "3a", 0, 0, 0.8356], ["Cl", "9b", 0.1602, 0.8398, 0.777], ["Cl", "9b", 0.1652, 0.8348, 0.5532], ["Cl", "9b", 0.1751, 0.8249, 0.3284]], "relaxed_in": "r²SCAN+U+rVV10 (U = 1.7 eV on Mn)", "starting_structure": "a calculated one, made by putting other elements into a structure from the Materials Project or the Crystallography Open Database and relaxing it with the learned potential PET-OMat"}, "values": {"mean_charges_e": {"Cs": 0.88, "Mg": 1.74, "Mn": 1.44, "Cl": -0.81}, "charges_of_unlike_sites_e": {"Cl1": -0.77, "Cl2": -0.83, "Cl3": -0.82}, "mean_basin_volumes_Å3": {"Cs": 36.1, "Mg": 5.5, "Mn": 11.0, "Cl": 30.2}}, "ground_state": {"method": "r²SCAN+U+rVV10", "program": "our DFT code", "energy_above_hull_meV_per_atom": 2, "magnetic_order": "antiferromagnetic"}, "run_times": {"this_property": ["Our DFT code, r²SCAN+U+rVV10 single point with Bader charges (30 atoms, 64 k-points, spin-polarised): 89 s on 16 vCPUs (Intel Xeon)."]}}